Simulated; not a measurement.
{"formula": "Bi3SbSe6", "space_group": "P2_1/m", "property": "refractive index and optical absorption", "method": {"name": "r²SCAN+rVV10 by independent particles, moved to HSE06's gap, without excitons, local fields, phonons or spin–orbit coupling", "program": "dft", "known_error": "In our tests on 54 crystals with direct gaps over 1.2 eV, it missed the refractive index measured below the gap by 3% on average, while Abbe numbers were about a quarter too high, and absorption near the edge was often only half the measured."}, "notes": ["Local fields would lower the index and the absorption most for light polarised perpendicular to its layers. In our tests on four layered semiconductors, that index less the one within the layers was 0.2 to 0.6 too high, so a large birefringence may be half the real one, and a small one many times too small or of the wrong sign. If p, d or f levels of Bi and Sb form a band edge, spin–orbit coupling mixes them, which can brighten a weak or forbidden transition, though not one that parity forbids, and can shrink the spread between polarisations.", "The onsets share the error of HSE06's gap. In our tests on 56 compounds of Tl, Pb or Bi, HSE06 without spin–orbit coupling missed the measured gap by 0.5 eV on average, and was usually too wide.", "Coordinates of k are in the reciprocal axes of the conventional cell.", "The remaining notes are on the crystal's structure and ground state.", "The ground state's band edges weren't searched for again with spin–orbit coupling, so its gap with that may be too wide. The ground state's two gaps alone don't show whether spin–orbit coupling has inverted the bands.", "Without spin–orbit coupling, the gap in r²SCAN+rVV10 of a compound of Pb, Bi or Po can be far wider than the real one, as it is in PbTe and Bi₂Te₃.", "With spin–orbit coupling a gap in r²SCAN+rVV10 is usually too narrow, unless the bands are inverted, so it needn't be nearer the real one than the gap without."], "caution": "Some of these results are doubtful; see the notes after them.", "structure": {"cell": {"a": 12.197, "b": 4.093, "c": 12.313, "beta": 107.94}, "sites": [["Bi", "2e", 0.0451, 0.25, 0.3364], ["Bi", "2e", 0.4246, 0.25, 0.8526], ["Bi", "2e", 0.6528, 0.25, 0.5692], ["Sb", "2e", 0.8157, 0.25, 0.0231], ["Se", "2e", 0.0349, 0.25, 0.8861], ["Se", "2e", 0.2344, 0.25, 0.2616], ["Se", "2e", 0.3906, 0.25, 0.0688], ["Se", "2e", 0.431, 0.25, 0.608], ["Se", "2e", 0.752, 0.25, 0.2088], ["Se", "2e", 0.8702, 0.25, 0.5069]], "relaxed_in": "r²SCAN+rVV10", "starting_structure": "a calculated one from the Alexandria database"}, "values": {"refractive_index_at_long_wavelengths": 3.86, "electronic_permittivity": 14.9, "refractive_index_at_589_nm": 5.06, "refractive_index_at_589_nm_by_polarisation": {"along c": 4.45, "perpendicular to the bc plane": 5.27, "along b": 5.43}, "birefringence_at_long_wavelengths": 0.36, "birefringence_at_589_nm": 0.985, "abbe_number": null, "onset_of_direct_absorption_at_1_per_μm_eV": 1.3, "onset_above_band_gap_eV": 0.15, "onset_of_direct_absorption_at_10_per_μm_eV": 1.82, "direct_absorption_at_589_nm_per_μm": 22, "efficiency_of_an_ideal_solar_cell_0.5_μm_thick_by_direct_absorption_percent": 28.6}, "ground_state": {"method": "r²SCAN+rVV10", "program": "dft", "energy_above_hull_meV_per_atom": 24, "magnetic_order": "none"}, "notes_on_the_results": {"notes": ["Every transition is moved up by 0.24 eV, which makes the least direct gap 1.22 eV, as in HSE06. The band gap in HSE06 is 1.15 eV, and without phonons nothing is absorbed between the two.", "The transition across r²SCAN+rVV10's least direct gap, at a point near k = (0.18, 0, 0), is weak: its Kane energy 2|p|²/m is 0.96 eV, as a mean over polarisations. The first transition at that point whose mean Kane energy is 1 eV or more lies 0.98 eV higher.", "Some polarisation reaches 1 per μm at 1.24 eV, and at 1.50 eV all of them do, a spread of 0.26 eV. The first polarisation lies at 45° from a and the last along b, 90° apart.", "Up to 8 eV, the mean ε₂, smoothed, has a peak of 25 at 3.0 eV.", "Light of 589 nm lies above the direct gap, so the index there is the real part of a complex one, which we haven't tested and which can change fast with the wavelength. The mean index rises by 0.2004 from 656 to 486 nm, for an Abbe number of 20.3, which doesn't count, since the crystal absorbs at or near those wavelengths.", "Sunlight (AM1.5G) offers 42.2 mA/cm² above the band gap of 1.15 eV, of which a film 500 nm thick on a mirror, with no reflection at its front, absorbs 36.2 by direct transitions. With only the radiative loss of a perfect absorber with that gap, a film's efficiency would be 28.6%.", "Spin–orbit coupling, which is left out, narrows the least direct gap by 0.31 eV, and may move the onsets by as much. A solar cell's efficiency could be far from this one."]}, "run_times": {"this_property": ["HSE06 single point with band energies (20 atoms, 36 k-points, bands at 6 k-points): 53 s on 32 vCPUs (AMD EPYC).", "r²SCAN+rVV10 single point with independent-particle optics, 2 runs (20 atoms, 56 k-points): 33 s (1 k-point for the optics, 32 empty bands) and 17 min (103 empty bands) on 16 vCPUs (AMD EPYC).", "Together these used 5.1 vCPU-hours."]}}